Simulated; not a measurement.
{"formula": "Ba4O3", "space_group": "P-43m", "property": "Pockels effect", "method": {"name": "r²SCAN perturbation theory for χ⁽²⁾, the Raman tensors and the Born charges, and r²SCAN+rVV10 finite displacements for the vibrations at Γ, in a clamped cell at 0 K and at low optical frequency", "program": "The DFT code, with our own scripts for combining those by Veithen, Gonze and Ghosez's formula", "known_error": "The error of these figures isn't known, since our tests against measurement counted no such run."}, "notes": ["A direction in square brackets is a lattice vector's."], "caution": "Some of these results are doubtful; see the notes after them.", "structure": {"cell": {"a": 6.029}, "sites": [["Ba", "4e", 0.2673, 0.2673, 0.2673], ["O", "3c", 0, 0.5, 0.5]], "relaxed_in": "r²SCAN+rVV10", "starting_structure": "a calculated one from the Alexandria database"}, "values": {"largest_r_pm_per_V": null, "largest_n3r_pm_per_V": null, "largest_n3r_over_the_permittivity_along_the_field_pm_per_V": null}, "ground_state": {"method": "r²SCAN+rVV10", "program": "dft", "energy_above_hull_meV_per_atom": 123, "magnetic_order": "none"}, "notes_on_the_results": {"notes": ["This run failed a check, so its figures are only in these notes, as calculated, and aren't given as values. In r²SCAN+rVV10 the least direct gap is only 0.54 eV, under our limit of 0.7 eV, below which a response of third order depends strongly on the gap, and may not be converged.", "The electrons' response keeps r²SCAN's own gap, which is about 0.3 eV on its k-mesh, though a mesh can miss the band edges. The cell is clamped, as above its acoustic resonances, so the part that a piezoelectric strain adds is left out.", "r in pm/V, with its electrons' and its ions' parts in brackets, and x, y and z along a, b and c: r₄₁ = +40.6 (+39.3, +1.34), and symmetry gives the rest.", "The largest coefficient for any polarisation of the light and direction of the field is 46.9 pm/V, for light polarised along [111] and a field along [111]. The clamped permittivity along that field is 21.6.", "Of that coefficient, taken as positive, the electrons give +45.4 pm/V and the ions +1.55. The ions' largest parts come from the vibrations at 246 cm⁻¹ (−1.96 pm/V, with its kinetic energy 90% on O and 10% on Ba), 76 cm⁻¹ (+1.84 pm/V, with 96% on Ba) and 335 cm⁻¹ (+1.67 pm/V, with 98% on O).", "The electrons' refractive index n at low frequency is 4.178. A field E changes the refractive index n by −n³rE/2.", "The product n³r reaches 3423 pm/V, for about the same light and field as r.", "The ratio of n³r to the clamped permittivity along the field reaches 158 pm/V, for about the same light and field as r.", "The remaining notes are on the crystal's structure and ground state.", "Another structure of this formula, one from Alexandria in space group R-3m, lies 79 meV per atom below the crystal.", "In r²SCAN+rVV10, a gap as narrow as this crystal's is often half the real one, or less."]}, "run_times": {"this_property": ["r²SCAN DFPT Raman tensors and χ⁽²⁾ with their ground state (7 atoms, 4×4×4 k-mesh, 11×11×11 k-mesh for the density and further k-points of its own for the field's response): 6.5 min on 16 vCPUs (AMD EPYC).", "r²SCAN+rVV10 finite-difference Γ-point phonons with their ground state (7 atoms, 256 k-points): 28 s on 16 vCPUs (AMD EPYC).", "r²SCAN DFPT permittivity and Born charges with their ground state (7 atoms, 256 k-points, 11×11×11 k-mesh for the density and further k-points of its own for the field's response): 38 s on 16 vCPUs (AMD EPYC).", "Together these used 2.0 vCPU-hours."]}}